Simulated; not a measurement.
{"formula": "KZn4As3", "space_group": "R-3m", "property": "electric field gradients and quadrupole couplings", "method": {"name": "r²SCAN", "program": "dft", "known_error": "In our tests on 74 crystals, 83 quadrupole couplings of various elements lay typically 10% from the measured ones, and within 25% four times in five, though small ones can be far off."}, "notes": ["The gradients are for atoms at rest. Vzz is the tensor's principal value of largest size. A coupling is the size of eQVzz/h, for the isotope's tabulated quadrupole moment Q (Stone, IAEA, INDC(NDS)-0833, 2021). A site's number counts its element's sites in the structure's order."], "caution": "The crystal's structure or ground state is in some doubt; see the notes after the results.", "values": {"sites": {"K": {"Vzz_1e21_V_per_m2": -1.74, "asymmetry": 0.0, "isotope": "39K", "quadrupole_coupling_size_MHz": 2.54, "highest_NQR_line_MHz": 1.27}, "Zn1": {"Vzz_1e21_V_per_m2": -4.26, "asymmetry": 0.0, "isotope": "67Zn", "quadrupole_coupling_size_MHz": 12.6, "highest_NQR_line_MHz": 3.77}, "Zn2": {"Vzz_1e21_V_per_m2": 9.32, "asymmetry": 0.0, "isotope": "67Zn", "quadrupole_coupling_size_MHz": 27.5, "highest_NQR_line_MHz": 8.25}, "As1": {"Vzz_1e21_V_per_m2": -5.29, "asymmetry": 0.0, "Vzz_axis": "along c", "isotope": "75As", "quadrupole_coupling_size_MHz": 39.8, "highest_NQR_line_MHz": 19.9}, "As2": {"Vzz_1e21_V_per_m2": 2.1, "asymmetry": 0.0, "Vzz_axis": "along c (towards a neighbouring Zn)", "isotope": "75As", "quadrupole_coupling_size_MHz": 15.8, "highest_NQR_line_MHz": 7.89}}}, "structure": {"cell": {"a": 4.159, "c": 34.926}, "sites": [["K", "3a", 0, 0, 0], ["Zn", "6c", 0, 0, 0.1969], ["Zn", "6c", 0, 0, 0.4147], ["As", "3b", 0, 0, 0.5], ["As", "6c", 0, 0, 0.2666]], "relaxed_in": "r²SCAN", "starting_structure": "a calculated one from the Open Quantum Materials Database"}, "ground_state": {"method": "r²SCAN", "program": "dft", "energy_above_hull_meV_per_atom": 8, "magnetic_order": "none"}, "notes_on_the_results": {"notes": ["By Löwdin's projections, As1's p orbital along the axis of Vzz holds 1.65 electrons, and the two across it 1.56 each on average; As2's p orbital along the axis of Vzz holds 1.55 electrons, and the two across it 1.56 each on average. These counts move charge from anions to cations, so they compare only between sites with like neighbours, and to about 0.03 electron. In our tests an imbalance of under 0.2 electron followed the gradient poorly.", "The remaining notes are on the crystal's structure and ground state.", "The crystal lies 8 meV per atom above another structure of this formula, one from our own calculations in space group Cmcm.", "In r²SCAN, a gap as narrow as this crystal's is often half the real one, or less."]}, "run_times": {"this_property": ["r²SCAN single point with electric field gradients (8 atoms, 338 k-points): 20 s on 4 vCPUs (Intel Xeon).", "r²SCAN single point (8 atoms, 338 k-points): 44 s on 4 vCPUs (Intel Xeon).", "Together these used 4.3 vCPU-minutes."]}}